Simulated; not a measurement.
{"formula": "LaRhBi2", "space_group": "C2/c", "property": "relaxed structure and formation energy", "method": {"name": "r²SCAN+rVV10", "program": "dft"}, "notes": ["A learned potential took the relaxation's first steps, and DFT finished it. No distortion of lower symmetry was looked for, except any that an order of spins or orbitals brings, so the crystal may be unstable against one.", "The values with spin–orbit coupling rest on a further run, with no atom moved. All the others leave it out. In our tests on four compounds of Pb, formation energies lay 0.12 eV per atom below measured enthalpies on average without the coupling, and 0.03 below with it.", "The hull is built from a list of measured and predicted phases of these elements, in the same method. Most of those were relaxed by a learned potential and then loosely by DFT, which in a few left the potential's cell as it was.", "In our tests the cohesive energies of 22 transition metals missed by 0.4 eV per atom on average, and a compound carries its elements' errors in proportion.", "Without spin–orbit coupling, which lowers free atoms of Tl, Pb, Bi and Po, the cohesive energy is too high.", "The states at the Fermi level are averaged over about 0.1 eV.", "The formation energy is relative to double hcp La, fcc Rh and rhombohedral Bi."], "structure": {"cell": {"a": 6.038, "b": 13.083, "c": 6.157, "beta": 118.87}, "sites": [["La", "4e", 0, 0.1458, 0.25], ["Rh", "4e", 0, 0.7313, 0.25], ["Bi", "8f", 0.1842, 0.3981, 0.1294]], "relaxed_in": "r²SCAN+rVV10", "before_relaxation": {"source": "a calculated one from the Alexandria database", "space_group": "C2/c", "cell": {"a": 6.09, "b": 13.243, "c": 6.188, "beta": 118.78}, "sites": [["La", "4e", 0, 0.1491, 0.25], ["Rh", "4e", 0, 0.7322, 0.25], ["Bi", "8f", 0.1852, 0.4, 0.128]]}}, "values": {"formation_energy_eV_per_atom": -0.703, "energy_above_hull_meV_per_atom": 50, "cohesive_energy_eV_per_atom": 4.49, "band_gap_eV": 0.0, "states_at_fermi_level_per_eV_per_atom": 0.59, "unenhanced_sommerfeld_coefficient_mJ_per_K2_per_mol_of_atoms": 1.38, "density_g_per_cm3": 10.29, "volume_Å3_per_atom": 26.62, "magnetic_order": "none", "formation_energy_with_spin_orbit_eV_per_atom": -0.67, "band_gap_with_spin_orbit_eV": 0.0, "states_at_fermi_level_with_spin_orbit_per_eV_per_atom": 0.61, "dimensions_of_bonding": 3, "is_polar": false, "nearest_neighbours_Å": {"Rh–Bi": 2.66, "La–Rh": 3.22}, "neighbours": {"La": "4 Rh (2 at 3.22 and 2 at 3.47 Å) and 10 Bi at 3.40 to 3.70 Å", "Rh": "4 Bi (2 at 2.66 and 2 at 2.75 Å), 2 Rh at 3.14 Å and 4 La (2 at 3.22 and 2 at 3.47 Å)", "Bi": "2 Rh at 2.66 and 2.75 Å (71° apart), 3 Bi (1 at 3.22, 1 at 3.34 and 1 at 3.36 Å) and 5 La at 3.40 to 3.70 Å"}, "lowest_mixture_of_other_formulas": [{"formula": "LaBi", "space_group": "Fm-3m", "share_of_atoms": 0.5, "formation_energy_eV_per_atom": -1.305, "structure_is_from": "the Materials Project"}, {"formula": "RhBi", "space_group": "P6_3/mmc", "share_of_atoms": 0.5, "formation_energy_eV_per_atom": -0.202, "structure_is_from": "the Materials Project"}], "energy_above_that_mixture_meV_per_atom": 50}, "notes_on_the_results": {"notes": ["Another structure of this formula, one from Alexandria in space group P4/nmm, lies 30 meV per atom below the crystal. That structure has a formation energy of −0.733 eV per atom and 26.5 Å³ per atom, and is listed with 8 atoms in its primitive cell. On its own mesh of k-points, that structure's gap is zero in r²SCAN+rVV10 (a full calculation may find another magnetic order, and a gap that differs by about 1 eV).", "No lower state came from starting with parallel or opposed spins."], "on_the_method": {"known_error": "On compounds with a large volume per atom in our tests, it missed measured formation enthalpies by 0.06 eV per atom and volumes by 1.7% on average. Its competing phases and elements may have used any of our builds. Put on one zero, their energies agreed within 0.13 meV per atom in nine of ten, but about one magnetic run in fifty ended in another state."}}, "run_times": {"relaxation_and_ground_state": ["The learned potential PET-MAD, first guess at the structure, which DFT may not use (8 atoms): 11 s on 4 vCPUs (Intel Xeon).", "r²SCAN+rVV10 single point, 4 runs (8 atoms): from 11 s (48 k-points, spin-polarised) to 16 s (192 k-points, light settings) on 4 vCPUs, summing to 52 s.", "r²SCAN+rVV10 single point, 9 runs: from 10 s (8 atoms, 480 k-points) to 27 s (16 atoms, 96 k-points, spin-polarised, light settings) on 16 vCPUs (AMD EPYC), summing to 2.5 min.", "r²SCAN+rVV10 relaxation (8 atoms, 240 k-points, 6 steps): 21 s on 16 vCPUs (AMD EPYC).", "r²SCAN+rVV10 single point with band energies (8 atoms, 240 k-points, bands at 330 k-points): 14 s on 16 vCPUs (Intel Xeon).", "r²SCAN+rVV10 single point with density of states (8 atoms, 90 k-points, 720-point k-mesh for the density of states): 12 s on 16 vCPUs (AMD EPYC).", "r²SCAN+rVV10+SOC single point with density of states (8 atoms, 90 k-points, 720-point k-mesh for the density of states): 43 s on 16 vCPUs (AMD EPYC).", "Together these used 69 vCPU-minutes."]}}